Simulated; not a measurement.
{"formula": "Nb6Mo5Al", "space_group": "Immm", "property": "orbital make-up of the electronic states", "method": {"name": "r²SCAN, with Löwdin's projections of the states", "program": "our DFT code", "known_error": "In our tests on 61 crystals, our DFT code and VASP agreed within 0.05 eV on a centre and 1 point on a share nine times in ten, but another choice of orbitals often changes a share by 10 to 60% of itself, and typically moves a centre by 0.1 eV, or by 0.3 for an early metal's d and 0.7 for a metal's p."}, "notes": ["Our DFT code projects the states on free atoms' orbitals, made orthogonal by Löwdin's method, and our own script averages over energy, so counts and shares are approximate.", "A shell's centre is the mean energy of the middle 80% of its filled states, over all its element's atoms, and its marks are the means around their 10% and 90% points. Its count includes its share of the bonds, so a formally empty shell has one too.", "Energies are from the Fermi level, and states are counted down to −17 eV. A shell may have gaps between its marks, so its centre is a mean and needn't be a level. Weight in a distant band can pull a mark far out, and the centre too.", "Densities of states are of both spins, and are converged to about 5%, except beside narrow peaks and in dips. Those at the Fermi level are averaged over about 0.1 eV, so beside a steep edge they take in its tail.", "The rest of the states lies in shells that aren't named, such as most elements' outer s, or in no orbital, as between the atoms. Most metals' empty p shells aren't projected on, so their neighbours' counts and shares take in part of that weight."], "values": {"filled_shells": {"Nb 4d": {"electrons_per_atom": 4.2, "centre_eV": -2.2, "lower_mark_eV": -4.0, "upper_mark_eV": -0.6}, "Mo 4d": {"electrons_per_atom": 5.3, "centre_eV": -2.08, "lower_mark_eV": -3.8, "upper_mark_eV": -0.6}, "Al 3p": {"electrons_per_atom": 2.2, "centre_eV": -2.81, "lower_mark_eV": -4.6, "upper_mark_eV": -0.8}}, "states_at_the_fermi_level_per_eV_per_atom": 0.57, "mean_states_per_eV_per_atom_in_ranges_from_the_fermi_level": {"−1.5 to 0 eV": 1.08, "−0.3 to 0 eV": 0.65, "0 to 0.3 eV": 0.55, "0 to 1.5 eV": 0.57}, "shares_at_the_fermi_level_percent": {"Nb 4d": 42, "Mo 4d": 36, "Al 3p": 4, "the rest": 18}, "states_at_the_fermi_level_per_eV_per_atom_of_its_element": {"Nb 4d": 0.48, "Mo 4d": 0.48, "Al 3p": 0.25}}, "structure": {"cell": {"a": 4.533, "b": 6.477, "c": 13.673}, "sites": [["Nb", "4g", 0, 0.2406, 0], ["Nb", "8l", 0, 0.2534, 0.3313], ["Mo", "2b", 0, 0.5, 0.5], ["Mo", "4i", 0, 0, 0.1687], ["Mo", "4j", 0.5, 0, 0.3402], ["Al", "2c", 0.5, 0.5, 0]], "relaxed_in": "r²SCAN", "starting_structure": "a calculated one from the Alexandria database"}, "ground_state": {"method": "r²SCAN", "program": "our DFT code", "energy_above_hull_meV_per_atom": 24, "magnetic_order": "none"}, "notes_on_the_results": {"notes": ["Within 1.5 eV of the Fermi level the density of states, per eV and atom and averaged over about 0.1 eV, is highest (1.40) at −0.90 eV. Within 1.5 eV of the Fermi level it is lowest (0.49) at +0.50 eV."]}, "run_times": {"this_property": ["Our DFT code, r²SCAN single point with density of states (12 atoms, 8×8×8 k-mesh, 15×15×15 k-mesh for the density of states): 58 s on 16 vCPUs (AMD EPYC)."]}}